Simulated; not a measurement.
{"formula": "Bi2ZnB2O7", "space_group": "Pba2", "property": "relaxed structure and ground state", "method": {"name": "r²SCAN+D3", "program": "dft", "in_general": "The crystal is relaxed with density functional theory in a plane-wave PAW code, using r²SCAN+D3, with spin. That is r²SCAN, a meta-GGA functional, with the D3(BJ) correction for dispersion forces. DFT starts from a learned potential's guess (PET-MAD or PET-OMat) where that lies near the starting structure, and from the starting structure too where the guess goes far. A few collinear magnetic orders are tried wherever a moment survives, and the relaxation keeps the starting symmetry unless such an order lowers it. All this is at 0 K, for perfectly ordered crystals, without zero-point energy, spin–orbit coupling or a Hubbard U. D3 adds an attraction between pairs of atoms, whose strength goes by their elements and their numbers of neighbours. It is used with Becke–Johnson damping and without its three-body term. D4 has one, but its pair terms differ too, since they depend on charges and have other fitted numbers. In the binding between layers, chains or molecules, that difference outweighed the triples in about half of 38 crystals that we compared. For some elements the pairs' strength can change abruptly with the number of neighbours, which put steps of up to 75 meV per atom in the energies of their measured crystals as we scaled the cells. Such steps turned up with Cr, Mn, Fe, Co, Ni, Ge, Mo, Tc, Ru, Pd, In, Sn, W, Re, Tl and Pb, though seldom with some of them.", "caveats": ["Spin–orbit coupling, which is left out, may narrow this gap. In our tests on 266 insulators with bismuth, pooled over methods from PBE and r²SCAN to hybrids and G₀W₀, it took 0.45 eV off the gap in the median, and up to 1.7."]}, "structure": {"cell": {"a": 10.789, "b": 10.947, "c": 4.892}, "sites": [["Bi", "4c", 0.0143, 0.1864, 0], ["Bi", "4c", 0.1796, 0.531, -0.0025], ["Zn", "4c", 0.2406, 0.2587, 0.5094], ["B", "4c", 0.0151, 0.6274, 0.4549], ["B", "4c", 0.1161, 0.9798, 0.4966], ["O", "2a", 0, 0, 0.6217], ["O", "2b", 0, 0.5, 0.3643], ["O", "4c", 0.0212, 0.641, 0.7512], ["O", "4c", 0.0861, 0.2975, 0.331], ["O", "4c", 0.1307, 0.6724, 0.3127], ["O", "4c", 0.1345, 0.022, 0.2403], ["O", "4c", 0.1985, 0.9153, 0.6455], ["O", "4c", 0.1997, 0.174, 0.8426]], "relaxed_in": "r²SCAN+D3", "starting_structure": "a measured one from the Crystallography Open Database", "before_relaxation": {"space_group": "Pba2", "cell": {"a": 10.823, "b": 11.016, "c": 4.884}, "sites": [["Bi", "4c", 0.0155, 0.1881, 0], ["Bi", "4c", 0.1813, 0.5331, 0.002], ["Zn", "4c", 0.2403, 0.2593, 0.5101], ["B", "4c", 0.0143, 0.626, 0.4534], ["B", "4c", 0.1162, 0.9792, 0.4934], ["O", "2a", 0, 0, 0.6204], ["O", "2b", 0, 0.5, 0.3654], ["O", "4c", 0.0214, 0.6423, 0.7556], ["O", "4c", 0.0863, 0.3003, 0.3263], ["O", "4c", 0.1303, 0.672, 0.3135], ["O", "4c", 0.1362, 0.0229, 0.2442], ["O", "4c", 0.1957, 0.912, 0.6478], ["O", "4c", 0.1997, 0.1749, 0.8457]]}}, "values": {"volume_Å3_per_atom": 12.04, "density_g_per_cm3": 7.09, "formation_energy_eV_per_atom": -1.963, "band_gap_eV": 2.95, "least_direct_gap_eV": 3.15, "magnetic_order": "none"}, "measured": ["Measured at an unlisted temperature: a = 10.823 Å, b = 11.016 Å and c = 4.884 Å (Li et al., Crystal Growth & Design, 2009; COD 4509555). The relaxed volume is 0.8% smaller. In the measured cell, the relaxed fractional coordinates put every atom within 0.05 Å of its measured place."], "notes_on_the_results": {"notes": ["Relaxed Bi₂ZnB₂O₇: space group Pba2, 48 atoms in the primitive cell, 12.04 Å³ per atom, 7.09 g/cm³", "Neighbours: Bi1 has 8 O at 2.15 to 3.09 Å [2 more O at 3.58 to 3.67 Å]. Bi2 has 6 O at 2.17 to 2.66 Å [2 more O at 3.11 to 3.20 Å]. Zn has 4 O (2 at 1.93, 1 at 1.94 and 1 at 1.95 Å) [ZnO₄ tetrahedron, angles 102 to 120°]. B1 has 4 O at 1.46 to 1.51 Å. B2 has 3 O (2 at 1.35 and 1 at 1.41 Å). O1 and O2 have 2 B at 1.41 to 1.47 Å (129 to 145° apart) and 2 Bi at 2.66 to 2.76 Å. O3 has 1 B at 1.46 Å and 2 Bi at 2.28 and 2.41 Å. O4 has 1 B at 1.49 Å, 1 Zn at 1.93 Å (B–O–Zn 125°) and 1 Bi at 2.17 Å. O5 has 1 B at 1.51 Å, 1 Zn at 1.94 Å (B–O–Zn 121°) and 2 Bi at 2.25 and 2.68 Å. O6 has 1 B at 1.35 Å and 3 Bi (1 at 2.33, 1 at 2.51 and 1 at 3.03 Å). O7 has 1 B at 1.35 Å, 1 Zn at 1.95 Å (B–O–Zn 120°) and 1 Bi at 2.51 Å. O8 has 1 Zn at 1.93 Å and 2 Bi at 2.15 and 2.17 Å. The shortest Bi–B distance is 3.03 Å, Bi–Zn 3.51 Å and Bi–Bi 3.71 Å.", "Formation energy: −1.963 eV per atom, from rhombohedral Bi (space group R-3m), hcp Zn (space group P6_3/mmc), α-rhombohedral B (space group R-3m) and O₂ molecules.", "Magnetism: no moments survive from a start with parallel spins.", "Band gap (r²SCAN+D3): 2.95 eV, indirect, from Γ to the zone-boundary point k = (0, 0, 0.5). The least direct gap is 3.15 eV, at the zone-boundary point k = (0, 0, 0.5). Spin–orbit coupling, which is left out, may narrow this gap. In our tests on 266 insulators with bismuth, pooled over methods from PBE and r²SCAN to hybrids and G₀W₀, it took 0.45 eV off the gap in the median, and up to 1.7. Here k is in the reciprocal axes of the conventional cell."]}, "run_times": {"this_calculation": ["The learned potential PET-MAD, first guess at the structure, which DFT may not use (48 atoms): 22 s on 4 vCPUs (AMD EPYC).", "r²SCAN+D3 single point, 2 runs (48 atoms): 47 s (16 k-points, spin-polarised) and 48 s (72 k-points) on 16 vCPUs.", "r²SCAN+D3 relaxation (48 atoms, 16 k-points, 9 steps): 5.3 min on 16 vCPUs (Intel Xeon).", "r²SCAN+D3 single point with band energies, 2 runs (48 atoms, 24 k-points): 25 s (bands at 16 k-points) and 64 s (bands at 54 k-points) on 16 vCPUs (AMD EPYC).", "s-dftd3, D3 dispersion energies at several volumes (48 atoms): 2 s on 4 vCPUs (AMD EPYC).", "Together these used 2.3 vCPU-hours."]}}